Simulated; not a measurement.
{"formula": "Ir5In2B4", "space_group": "Cm", "property": "Bader charges", "method": {"name": "r²SCAN, with Bader's analysis of the density", "program": "our DFT code", "known_error": "In our tests on over 100 crystals, our DFT code's and VASP's mean charges of an element differed by 0.01 e in the median, and by about 0.3 e at most, in perchlorates, where our DFT code's match a calculation with all the electrons."}, "notes": ["Sites are numbered by element in the order of the structure's list, and are given only where an element's atoms differ by 0.05 e or more.", "A Bader charge is not an oxidation state: in a salt it's usually smaller, and in an alloy it also counts how the atoms share the space.", "Our own script averages the atoms' charges, and gives any maximum of the density on a bond between two like atoms of a non-metal or metalloid to those atoms.", "Electrons between the atoms, as in an electride, count as an atom's unless the density has a maximum there.", "The values leave out spin–orbit coupling."], "structure": {"cell": {"a": 5.492, "b": 9.516, "c": 6.191, "beta": 114.51}, "sites": [["Ir", "2a", 0, 0, 0], ["Ir", "4b", 0.0905, 0.2603, 0.4911], ["Ir", "4b", 0.3437, 0.2185, 0.985], ["In", "2a", 0.4452, 0, 0.7207], ["In", "2a", 0.7027, 0, 0.2639], ["B", "4b", 0.2025, 0.1548, 0.2544], ["B", "4b", 0.4483, 0.3476, 0.7312]], "relaxed_in": "r²SCAN", "starting_structure": "a calculated one from the Alexandria database"}, "values": {"mean_charges_e": {"Ir": -0.57, "In": 1.02, "B": 0.2}, "charges_of_unlike_sites_e": {"Ir1": -0.68, "Ir2": -0.7, "Ir3": -0.38}, "mean_basin_volumes_Å3": {"Ir": 17.3, "In": 15.7, "B": 7.3}}, "ground_state": {"method": "r²SCAN", "program": "our DFT code", "energy_above_hull_meV_per_atom": 70, "magnetic_order": "none"}, "run_times": {"this_property": ["Our DFT code, r²SCAN single point with Bader charges (11 atoms, 648 k-points): 26 s on 16 vCPUs (AMD EPYC)."]}}